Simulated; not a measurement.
{"formula": "RbCaCl3", "space_group": "I4/mcm", "property": "electric field gradients and quadrupole couplings", "method": {"name": "r²SCAN+rVV10", "program": "dft", "known_error": "In our tests on 74 crystals, 83 quadrupole couplings of various elements lay typically 10% from the measured ones, and within 25% four times in five, though small ones can be far off."}, "notes": ["The gradients are for atoms at rest. Vzz is the tensor's principal value of largest size. A coupling is the size of eQVzz/h, for the isotope's tabulated quadrupole moment Q (Stone, IAEA, INDC(NDS)-0833, 2021). A site's number counts its element's sites in the structure's order.", "The remaining notes are on the crystal's structure and ground state.", "The gap of a halide in r²SCAN+rVV10 is typically 25 to 35% too narrow, by our tests."], "structure": {"cell": {"a": 7.37, "c": 10.846}, "sites": [["Rb", "4b", 0, 0.5, 0.25], ["Ca", "4c", 0, 0, 0], ["Cl", "4a", 0, 0, 0.25], ["Cl", "8h", 0.1864, 0.6864, 0]], "relaxed_in": "r²SCAN+rVV10", "starting_structure": "a guess, made by putting other elements into another crystal's structure, and relaxing or resizing it with learned potentials"}, "values": {"sites": {"Rb": {"Vzz_1e21_V_per_m2": -3.13, "asymmetry": 0.0, "isotope": "87Rb", "quadrupole_coupling_size_MHz": 10.1, "highest_NQR_line_MHz": 5.05}, "Ca": {"Vzz_1e21_V_per_m2": 0.49, "asymmetry": 0.0, "isotope": "43Ca", "quadrupole_coupling_size_MHz": 0.484, "highest_NQR_line_MHz": 0.104}, "Cl1": {"Vzz_1e21_V_per_m2": 2.98, "asymmetry": 0.0, "Vzz_axis": "along c (towards a neighbouring Ca)", "isotope": "35Cl", "quadrupole_coupling_size_MHz": 5.88, "highest_NQR_line_MHz": 2.94}, "Cl2": {"Vzz_1e21_V_per_m2": 3.18, "asymmetry": 0.34, "Vzz_axis": "at right angles to c", "isotope": "35Cl", "quadrupole_coupling_size_MHz": 6.28, "highest_NQR_line_MHz": 3.2}}}, "ground_state": {"method": "r²SCAN+rVV10", "program": "dft", "energy_above_hull_meV_per_atom": 0, "magnetic_order": "none"}, "notes_on_the_results": {"notes": ["By Löwdin's projections, Cl1's p orbital along the axis of Vzz holds 1.82 electrons, and the two across it 1.91 each on average; Cl2's p orbital along the axis of Vzz holds 1.82 electrons, and the two across it 1.90 each on average. These counts move charge from anions to cations, so they compare only between sites with like neighbours, and to about 0.03 electron. In our tests an imbalance of under 0.2 electron followed the gradient poorly."]}, "run_times": {"this_property": ["r²SCAN+rVV10 single point with electric field gradients (10 atoms, 5×5×5 k-mesh): 18 s on 4 vCPUs (Intel Xeon).", "r²SCAN+rVV10 single point (10 atoms, 5×5×5 k-mesh): 20 s on 4 vCPUs (Intel Xeon).", "Together these used 2.5 vCPU-minutes."]}}